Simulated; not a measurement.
{"step": "SiH2Br2* → SiHBr2* + H*", "face": "ZrSi₂(021)", "about": "Part of a network of reactions for the thermal atomic layer deposition of ZrSi2 on itself. The slab was cut from the crystal at rev-vdW-DF2's lattice (a = 3.698, b = 14.789, c = 3.674 Å), and is 8.9 Å thick, with its lowest 56% of atoms held and Si outermost. In rev-vdW-DF2 it had the lowest surface energy, by only 2.8%, of 36 endings of 9 low-index faces that aren't polar, each in its smallest cell, at chemical potentials midway between those of the film's equilibria with its two neighbouring solids. In rev-vdW-DF2's tests of this slab with Cl, CO and an adatom, a finer k-mesh than the energies' moved an energy of adsorption by up to 0.02 eV (1.3%), a wider cell (where the site was the same) by 0.03 eV (2.3%), and more held layers by 0.10 eV (7.1%), where the percentages are of those energies' mean size. By rev-vdW-DF2's static energies this ending would take up more Si even at the film's Si-poor limit, so a lone fragment here binds to a face that would probably be partly covered.", "method": "Plane-wave PAW DFT in our DFT code. rev-vdW-DF2 made the structures and vibrations, from starts that learned potentials proposed, and r²SCAN+rVV10, optB88-vdW and RPBE are single points on those structures. optB88-vdW is close kin to rev-vdW-DF2, so their agreement shows little, and RPBE has no dispersion, so it binds large fragments too weakly. A star marks what is adsorbed. Each fragment is alone in its cell on a clean face, where a film that grows is crowded and rough. Energies are electronic, with no zero-point energy unless they say so. The slab is Zr18Si36, with its lowest 30 atoms held, in a cell of 0.92 nm² by 25 Å, with a dipole correction. Its k-mesh is 2×2 shifted for structures and 3×3 for energies, which are extrapolated from a Gaussian smearing of 0.2 eV. Each energy had a search for lower electronic states. rev-vdW-DF2's also tested for a magnet, and the other methods have spin only where it found one. Wavenumbers are with the slab held still, so by the reduced mass the stretch of a bond to one of its atoms is too low, by up to about half where that atom is much the lighter. Reactants and products are each at their lowest found, and apart, from runs that aren't among those timed here. For a metal complex that any cycle doses, a whole silane, H2, O2, O3 and N2O, that is only among the forms in which it lands from the gas. Free molecules and solids were relaxed in rev-vdW-DF2 too, in cells and meshes of their own, and each method has one cutoff for them and the slab. Atoms count as bonded within 1.22 times the sum of their covalent radii plus 0.1 Å, and hollows of different stacking aren't told apart.", "search": "The learned potential PET-MAD began 18 scans and 40 guesses with the bonds half made, and refined the lowest, which it also tried at 24 other places. Another learned potential climbed from 32 copies of the lowest tops. DFT tried 2 of the lowest paths, and a lower one may exist. Moves between sites and conformers are taken to be faster than the step. One calculator jumped between all these structures, which is the likely cause of any warning on its trajectory's energy.", "known_errors": ["Against 15 barriers of small molecules on Ru, Rh, Ir and NiAl, derived from measurements (three are those of functionals that match molecular beams, one of them RPBE), the mean absolute error was 0.41 eV (46% of the mean size) in rev-vdW-DF2, 0.50 (55%) in r²SCAN+rVV10, 0.35 (39%) in optB88-vdW and 0.16 (18%) in RPBE. On average rev-vdW-DF2 put the 7 from the gas 0.56 eV (77%) too low, the 5 splittings on the surface 0.29 eV (31%) too low and the 3 recombinations 0.28 eV (22%) too high. In rev-vdW-DF2, 29 differences between them of over 0.2 eV (0.87 on average) were 58% off, and 86% had the right sign. So rev-vdW-DF2 missed our pass mark (0.2 eV and 25%, with differences under 50% off and 85% right in sign). RPBE met it. Trends between faces are barely tested. No measured case had a halogen, a precursor or a large ligand, or was on Mo or a silicide.", "A random 162 steps were searched again on PET-MAD alone, about three times as hard and from another seed. In rev-vdW-DF2 its top was over 0.1 eV lower (about 14% of a typical barrier) in 24, and that much higher in 11. Only 10 of the lower ones were converged saddles that lead to the products, and those were at most 0.5 eV lower.", "As a test of the program alone, VASP made r²SCAN+rVV10 single points on the same structures for 1099 steps of smaller fragments without spin. Its barriers differed from our DFT code's by a mean 0.004 eV (0.6% of their mean size), and by at most 0.03."], "outcome": "The top is a saddle that was converged on DFT's forces, with a negative curvature along its mode. DFT relaxations from its two sides gave the structures before and after it. Those could stop at 0.05 eV/Å, so either may be a shelf and no true minimum.", "top_above_the_reactants_eV": {"rev-vdW-DF2": 0.1, "r²SCAN+rVV10": 0.15, "optB88-vdW": 0.17, "RPBE": 0.25, "range": "0.15 eV, 90% of their mean size (0.07 eV without RPBE)"}, "top_above_the_free_molecule_eV": {"rev-vdW-DF2": -0.44, "r²SCAN+rVV10": -0.37, "optB88-vdW": -0.41, "RPBE": 0.45, "range": "0.89 eV, 213% of their mean size (0.07 eV without RPBE)", "signs": "differ, but only by RPBE's"}, "reaction_energy_eV": {"rev-vdW-DF2": -1.25, "r²SCAN+rVV10": -1.42, "optB88-vdW": -1.18, "RPBE": -1.07, "range": "0.35 eV, 28% of their mean size (0.24 eV without RPBE)", "signs": "agree"}, "rates": {"about": "By transition-state theory, at kT/h over the highest in free energy of the top and the two sides, with no tunnelling, diffusion or count of equivalent paths. Where two fragments meet, a constant is per site, and is to be multiplied by both coverages. The adsorbate's atoms vibrate harmonically on a rigid slab, with imaginary modes and those under 50 cm⁻¹ raised to that, which understates the entropy of what is loosely bound.", "°C": [200, 300, 400], "forward": {"rev-vdW-DF2_zero_point_change_to_the_top_eV": -0.09, "rev-vdW-DF2_prefactor_over_the_top_at_300_°C_per_s": "4.1e+12", "log10_rate_constant_per_s": {"rev-vdW-DF2": [12.4, 12.5, 12.6], "r²SCAN+rVV10": [11.9, 12.1, 12.2], "optB88-vdW": [11.7, 11.9, 12.1], "RPBE": [10.9, 11.2, 11.5], "range": [1.5, 1.3, 1.1], "range_without_RPBE": [0.7, 0.6, 0.5]}}, "backward": {"rev-vdW-DF2_zero_point_change_to_the_top_eV": -0.06, "rev-vdW-DF2_prefactor_over_the_top_at_300_°C_per_s": "1.1e+13", "log10_rate_constant_per_s": {"rev-vdW-DF2": [-0.7, 1.7, 3.5], "r²SCAN+rVV10": [-3.1, -0.3, 1.8], "optB88-vdW": [-0.7, 1.8, 3.5], "RPBE": [-0.4, 2.0, 3.7], "range": [2.7, 2.3, 1.9], "range_without_RPBE": [2.4, 2.1, 1.7]}}, "from_the_gas": {"about": "Of an ideal gas that is trapped at every collision, and then either leaves or takes this step, on 15 sites a nm².", "collisions_per_site_and_s_at_10_Pa": [5900.0, 5300.0, 4900.0], "log10_chance_per_collision": {"rev-vdW-DF2": [0.0, -0.2, -0.5], "r²SCAN+rVV10": [-0.2, -0.5, -0.9], "optB88-vdW": [-0.1, -0.3, -0.6], "RPBE": [-8.5, -7.6, -7.0], "range": [8.5, 7.4, 6.5], "range_without_RPBE": [0.2, 0.3, 0.4]}}}, "in_rev-vdW-DF2": {"apart": {"SiH2Br2*": "Si to 1 Zr; H to 1 Zr", "SiHBr2*": "Si to 1 Si and 1 Zr; H to 1 Zr", "H*": "H to 1 Si and 1 Zr"}, "along_the_path": {"before": {"eV_against_the_top_on_the_structures_mesh": -0.09, "parting_Si2–H4_Å": 1.53, "bonded": "Si to 1 Zr; H to 1 Zr"}, "top": {"eV_against_the_top_on_the_structures_mesh": 0.0, "parting_Si2–H4_Å": 1.82, "bonded": "Si to 1 Zr; H to 1 Si and 1 Zr"}, "after": {"eV_against_the_top_on_the_structures_mesh": -0.77, "parting_Si2–H4_Å": 4.0, "bonded": "Si to 1 Si; H to 1 Si and 1 Zr; Br to 1 Zr"}}, "at_the_top": {"bonds_to_the_slab_Å": {"Si2–Zr(s)": [2.82], "H4–Si(s)": [1.9], "H4–Zr(s)": [1.99]}, "own_bonds_Å": {"Br1–Si2": 2.28, "Si2–H3": 1.5, "Si2–H4": 1.82, "Si2–Br5": 2.31}, "bader_charge_e": -0.56, "bader_charges_e": {"Br1": -0.65, "Si2": 1.76, "H3": -0.61, "H4": -0.43, "Br5": -0.63}, "work_function_eV": {"clean": 4.95, "with_it": 5.48}, "d_band_centre_of_the_bonded_atoms_when_clean_eV": 1.3, "largest_move_of_a_slab_atom_Å": 0.09, "wavenumbers_cm-1": "222i 15 28 34 70 88 145 252 328 379 601 663 707 1371 2092", "structure_Å": "Br1 0.00 0.00 2.64; Si2 -0.14 2.03 1.62; H3 1.15 2.73 1.92; H4 -1.64 1.65 0.67; Br5 -1.56 3.19 3.03; Zr(s) -0.86 2.13 -1.10; Si(s) -3.43 1.63 0.04"}}, "notes": ["SiH2Br2* is taken as it lands from the gas, with no full bond from its Si to the slab. A form with one may be much lower, and may be the one in which it lands on another face.", "In RPBE the reactant lies above the free molecule at this structure, so that method's rates here mean little."], "run_times": ["a search for a fragment's poses with the learned potential PET-MAD (59 atoms): 279 s on 16 vCPUs (AMD EPYC).", "a search for a step's saddles with the learned potential PET-MAD (59 atoms): 622 s on 16 vCPUs (AMD EPYC).", "rev-vdW-DF2 search for a saddle and its ends in our DFT code, with the learned potential PET-MAD choosing the steps (59 atoms): 319 s on 16 vCPUs (Intel Xeon).", "rev-vdW-DF2 relaxation of a slab in our DFT code (54 atoms): 18 s on 16 vCPUs (AMD EPYC).", "rev-vdW-DF2 single point on a slab in our DFT code, with a search for lower electronic states, 3 runs (54 to 59 atoms): 11 to 136 s each on 16 vCPUs (AMD EPYC).", "r²SCAN+rVV10 single point on a slab in our DFT code, with a search for lower electronic states, 2 runs (54 to 59 atoms): 42 to 105 s each on 16 vCPUs (AMD EPYC, Intel Xeon).", "optB88-vdW single point on a slab in our DFT code, with a search for lower electronic states, 2 runs (54 to 59 atoms): 26 to 50 s each on 16 vCPUs (AMD EPYC, Intel Xeon).", "RPBE single point on a slab in our DFT code, with a search for lower electronic states, 2 runs (54 to 59 atoms): 16 to 34 s each on 16 vCPUs (AMD EPYC, Intel Xeon).", "searches for saddles and their ends with a learned potential, and not DFT (59 atoms): 19 s on one shared H100.", "rev-vdW-DF2 force constants of an adsorbate by finite differences in our DFT code (59 atoms): 233 s on 16 vCPUs (AMD EPYC)."]}